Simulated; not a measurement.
{"material": "amorphous SiO₂/largely crystalline HfO₂ with an oxide layer of 75% Ge and 25% Mg", "family": "dipole layers between amorphous silica and largely crystalline hafnia", "design": {"dopant": "Mg", "codopant": "Ge", "share": 75}, "added_cations_1e14_per_cm2": {"Ge": 5.44, "Mg": 1.81}, "method": "Learned potentials made this structure. NEP89 quenched the two films, and PET-MAD relaxed them, and then, with every mass set to 25 u, melted the middle of the stack at 5000 K, held it at 3200 K for 4.5 ps, cooled it to 1400 K in 9 ps and then to 100 K, and relaxed it. r²SCAN at 500 eV (PAW, Γ point, dipole correction) then relaxed it for up to 12 steps, towards 0.12 eV/Å. Atoms tagged 0 stayed where the potentials put them, and those tagged 2 moved as one body. The undoped stacks' and crystalline oxides' values were calculated beforehand in the DFT code, with the same PAW files. A threshold shift is the vacuum step of a blank, which is the same stack with a layer of HfO₂, less this stack's.", "check_against_measurements": "This method missed its check: for six elements, differences between mean shifts were 0.32 V off, where 0.25 was allowed and predicting no change gives 0.44. That supports a large change's direction, and not its size. The other quantities are unchecked. No measured shift was compared for Ge.", "limits": "There is no silicon channel, gate metal or fixed charge, and the layer was put at the interface by hand. The potentials have no explicit long-range electrostatics. PET-MAD's energies favour large dipoles more than r²SCAN's do, so it probably exaggerates differences between layers. The slab's free faces can set its gap. The melt's height is fixed by an assumed volume for each oxide, which the added thickness mostly repeats.", "note": "This is one small glass. Its step scatters from glass to glass by 0.6 to 1.2 V, depending on the layer, so only the mean of many is a prediction. A state's shares are as the DFT code divides it among the atoms, and another division would give other shares.", "zero_of_the_shifts": "The blank only adds HfO₂ to HfO₂, which should shift nothing, yet its vacuum step lies 0.26 ± 0.05 V from that of the stack with no layer, for an unknown cause. So the zero of these shifts is unsure by about that much, and those from the blank were mostly more negative than the measured ones. This layer's mean shift is negative from the blank and positive from the stack with no layer, so the calculation doesn't show which way it moves a threshold.", "threshold_shift_of_all_cells_V": {"mean": -0.193, "standard_error": 0.07, "cells": 127, "mean_from_the_stack_with_no_layer": 0.063}, "r2SCAN": {"vacuum_step_hafnia_less_silica_eV": -0.588, "slab_gap_eV": 2.917, "highest_filled_state_shares": {"O": 0.95, "Si": 0.0, "Hf": 0.05, "Ge": 0.0, "Mg": 0.0}, "lowest_empty_state_shares": {"O": 0.55, "Si": 0.05, "Hf": 0.0, "Ge": 0.39, "Mg": 0.01}, "threshold_shift_V": -1.056, "largest_force_left_eV_per_angstrom": 0.049, "dopants": {"Ge": {"effective_coordination_number": 3.77, "oxygen_bond_angstrom": 1.743, "share_of_its_oxygens_on_Si": 0.3, "share_of_its_oxygens_on_Hf": 0.65}, "Mg": {"effective_coordination_number": 4.14, "oxygen_bond_angstrom": 1.997, "share_of_its_oxygens_on_Si": 0.22, "share_of_its_oxygens_on_Hf": 0.67}}, "Si_O_Si_bridges": 42, "oxygens_on_one_Si": 12, "O_O_bonds": 0}, "structure_from_the_learned_potentials": {"cell_angstrom": [10.5, 10.5, 29.0], "elements": "O O O O O O Si Si Si O O O Si O Si Si Si Si O O O O O Si O O O Si O O Si O O O Si O O O Si O O Si O O O O O Si Si O Si O O O O O Si O O Si O Si O Si Si Si O O Si O O O O Hf Hf O Hf Hf O O Hf O O O Hf O O O O O O O Hf O Hf O O O O O Hf Hf O O O Hf Hf Hf O Hf O Hf O O O Hf O Hf O O O O O Hf O O O O O Hf O O Hf O Hf O O O Hf O O Hf Hf O O O O O O O O O Ge O Ge O Ge O O Ge Mg Ge O Mg O Ge", "tags": "1100110000001101000110000111010110110110110000010000101110000101010101111222211212222121212221212122212221121111211212122121111222121111111122121111111111111111111111", "positions_angstrom": [[2.622, 5.464, 13.228], [3.34, 7.091, 11.016], [2.245, 6.961, 6.079], [9.739, 0.756, 5.292], [1.752, 1.454, 11.215], [5.983, 10.26, 10.662], [4.377, 3.445, 6.86], [8.325, 4.834, 6.641], [2.793, 5.748, 7.007], [3.972, 4.904, 6.228], [1.731, 2.239, 8.931], [9.006, 8.667, 5.62], [6.599, 0.39, 12.006], [4.434, 7.382, 13.404], [6.05, 4.673, 8.869], [9.214, 10.269, 13.202], [5.438, 9.182, 6.697], [8.047, 7.608, 6.417], [8.058, 1.578, 7.063], [0.814, 4.03, 10.778], [3.614, 0.199, 9.72], [2.16, 9.079, 7.83], [0.265, 2.458, 6.869], [9.608, 6.411, 8.652], [4.755, 3.789, 8.421], [6.603, 3.954, 10.235], [3.872, 4.698, 10.661], [1.437, 9.402, 13.171], [3.973, 8.956, 6.021], [8.941, 3.878, 11.914], [6.451, 1.424, 6.941], [9.808, 1.961, 10.423], [3.914, 6.961, 16.224], [10.213, 9.863, 7.5], [10.074, 4.934, 11.402], [0.006, 5.835, 12.668], [1.187, 9.284, 5.422], [5.557, 6.139, 9.437], [8.116, 5.21, 15.991], [9.506, 5.06, 7.753], [9.527, 5.934, 10.207], [3.063, 6.968, 12.655], [5.422, 9.258, 8.34], [1.712, 4.614, 7.479], [3.032, 2.526, 6.747], [6.487, 8.022, 6.29], [5.645, 2.652, 6.229], [3.954, 6.174, 9.817], [9.346, 2.083, 6.203], [3.34, 6.514, 8.32], [2.411, 8.58, 6.294], [6.914, 4.845, 7.488], [7.8, 9.903, 12.47], [8.411, 7.38, 8.026], [1.02, 9.708, 9.869], [8.22, 8.843, 17.514], [0.872, 2.457, 10.324], [0.404, 7.352, 8.423], [8.251, 6.157, 5.704], [1.647, 2.975, 7.501], [6.047, 0.08, 6.137], [2.265, 0.006, 10.634], [5.942, 1.275, 8.474], [8.859, 2.263, 11.745], [10.173, 9.781, 5.879], [5.186, 0.04, 9.306], [8.738, 3.546, 5.719], [7.306, 1.814, 11.571], [0.667, 8.96, 8.443], [0.352, 1.856, 17.459], [2.594, 9.804, 12.056], [5.454, 0.638, 13.1], [0.533, 9.62, 17.751], [2.187, 4.452, 22.175], [9.184, 4.446, 22.181], [0.435, 0.311, 21.884], [0.44, 7.036, 23.277], [8.116, 8.275, 15.631], [5.635, 9.541, 20.134], [7.438, 5.561, 21.896], [9.362, 0.4, 17.946], [7.438, 0.312, 21.89], [5.69, 5.892, 23.708], [0.42, 3.032, 21.692], [3.936, 1.783, 23.276], [7.386, 0.343, 18.893], [2.185, 0.643, 23.693], [4.966, 1.854, 18.974], [5.684, 3.08, 23.661], [2.216, 9.505, 20.14], [2.195, 8.336, 23.64], [3.954, 8.285, 21.688], [0.432, 1.784, 23.275], [5.544, 7.416, 18.838], [3.945, 7.038, 23.276], [2.072, 4.27, 20.135], [9.191, 8.333, 23.653], [8.35, 1.195, 16.446], [2.191, 5.896, 23.699], [2.179, 3.082, 23.642], [5.691, 9.697, 22.172], [0.65, 8.477, 19.396], [9.187, 0.638, 23.701], [3.94, 0.312, 21.882], [5.695, 8.334, 23.651], [7.23, 2.171, 19.599], [4.332, 0.975, 14.708], [5.69, 4.447, 22.184], [3.856, 9.576, 15.266], [2.422, 5.883, 17.108], [7.782, 6.52, 19.212], [6.016, 5.542, 18.413], [5.682, 0.637, 23.699], [2.456, 1.921, 19.262], [3.729, 9.788, 18.026], [7.434, 1.784, 23.283], [8.707, 6.435, 15.121], [9.186, 9.697, 22.174], [2.977, 2.303, 14.293], [9.193, 5.89, 23.705], [3.944, 3.033, 21.695], [9.266, 1.852, 19.452], [3.942, 5.56, 21.891], [1.625, 2.883, 16.012], [0.086, 6.718, 18.713], [4.086, 4.971, 18.285], [5.808, 4.18, 20.063], [9.178, 3.081, 23.659], [7.432, 3.03, 21.698], [2.189, 9.702, 22.168], [5.673, 1.947, 15.766], [0.437, 5.558, 21.89], [3.845, 3.509, 19.651], [9.08, 9.663, 14.69], [0.573, 3.006, 19.222], [9.482, 4.357, 19.927], [1.284, 4.168, 17.684], [7.038, 3.264, 17.933], [3.918, 8.461, 19.533], [6.707, 5.774, 16.596], [0.434, 8.283, 21.691], [7.443, 7.038, 23.283], [7.327, 8.711, 19.389], [7.444, 8.282, 21.693], [1.796, 7.795, 13.209], [6.283, 8.407, 15.146], [2.48, 7.348, 18.663], [9.392, 1.397, 13.027], [1.438, 10.135, 14.57], [0.576, 3.86, 14.624], [9.117, 4.904, 17.24], [9.287, 9.336, 19.926], [7.229, 2.49, 16.301], [1.166, 6.416, 15.585], [5.325, 4.079, 11.406], [7.825, 3.785, 15.266], [4.608, 8.012, 15.062], [2.996, 1.282, 16.619], [5.341, 3.865, 13.035], [0.954, 5.49, 14.122], [3.74, 4.091, 14.138], [3.602, 0.984, 18.26], [3.035, 4.316, 15.921], [2.09, 9.835, 16.368], [10.463, 9.542, 12.481], [9.255, 5.668, 18.801]]}, "structure_after_r2SCAN": {"cell_angstrom": [10.5, 10.5, 29.0], "elements": "O O O O O O Si Si Si O O O Si O Si Si Si Si O O O O O Si O O O Si O O Si O O O Si O O O Si O O Si O O O O O Si Si O Si O O O O O Si O O Si O Si O Si Si Si O O Si O O O O Hf Hf O Hf Hf O O Hf O O O Hf O O O O O O O Hf O Hf O O O O O Hf Hf O O O Hf Hf Hf O Hf O Hf O O O Hf O Hf O O O O O Hf O O O O O Hf O O Hf O Hf O O O Hf O O Hf Hf O O O O O O O O O Ge O Ge O Ge O O Ge Mg Ge O Mg O Ge", "tags": "1100110000001101000110000111010110110110110000010000101110000101010101111222211212222121212221212122212221121111211212122121111222121111111122121111111111111111111111", "positions_angstrom": [[2.684, 5.398, 13.134], [3.325, 7.08, 10.965], [2.245, 6.961, 6.079], [9.739, 0.756, 5.292], [1.806, 1.456, 11.218], [6.04, 10.206, 10.592], [4.377, 3.445, 6.86], [8.325, 4.834, 6.641], [2.793, 5.748, 7.007], [3.972, 4.904, 6.228], [1.731, 2.239, 8.931], [9.006, 8.667, 5.62], [6.777, 0.301, 11.879], [4.608, 7.171, 13.259], [6.05, 4.673, 8.869], [9.355, 10.163, 13.069], [5.438, 9.182, 6.697], [8.047, 7.608, 6.417], [8.058, 1.578, 7.063], [0.859, 4.03, 10.728], [3.639, 0.253, 9.676], [2.16, 9.079, 7.83], [0.265, 2.458, 6.869], [9.608, 6.411, 8.652], [4.755, 3.789, 8.421], [6.685, 3.964, 10.192], [3.971, 4.7, 10.69], [1.626, 9.412, 13.141], [3.973, 8.956, 6.021], [9.025, 3.842, 11.92], [6.451, 1.424, 6.941], [9.87, 1.936, 10.41], [4.071, 6.877, 16.096], [10.213, 9.863, 7.5], [10.128, 4.919, 11.376], [0.138, 5.82, 12.601], [1.187, 9.284, 5.422], [5.577, 6.149, 9.412], [8.49, 4.957, 15.683], [9.506, 5.06, 7.753], [9.534, 5.917, 10.2], [3.15, 6.897, 12.612], [5.422, 9.258, 8.34], [1.712, 4.614, 7.479], [3.032, 2.526, 6.747], [6.487, 8.022, 6.29], [5.645, 2.652, 6.229], [3.98, 6.166, 9.806], [9.346, 2.083, 6.203], [3.34, 6.514, 8.32], [2.411, 8.58, 6.294], [6.914, 4.845, 7.488], [8.016, 9.81, 12.204], [8.411, 7.38, 8.026], [1.047, 9.737, 9.846], [8.634, 8.588, 17.242], [0.916, 2.451, 10.329], [0.404, 7.352, 8.423], [8.251, 6.157, 5.704], [1.647, 2.975, 7.501], [6.047, 0.08, 6.137], [2.308, 0.018, 10.607], [5.942, 1.275, 8.474], [8.938, 2.225, 11.738], [10.173, 9.781, 5.879], [5.2, 0.041, 9.29], [8.738, 3.546, 5.719], [7.404, 1.769, 11.485], [0.667, 8.96, 8.443], [0.797, 1.563, 17.281], [2.74, 9.797, 11.985], [5.707, 0.492, 13.035], [0.97, 9.347, 17.554], [2.68, 4.236, 21.897], [9.677, 4.23, 21.903], [0.928, 0.095, 21.606], [0.933, 6.82, 22.999], [8.351, 7.94, 15.415], [6.114, 9.325, 19.865], [7.931, 5.345, 21.619], [9.795, 0.141, 17.711], [7.931, 0.096, 21.612], [6.182, 5.676, 23.43], [0.912, 2.816, 21.415], [4.429, 1.567, 22.998], [7.841, 0.104, 18.627], [2.678, 0.427, 23.416], [5.43, 1.613, 18.738], [6.177, 2.864, 23.383], [2.691, 9.31, 19.859], [2.688, 8.12, 23.362], [4.447, 8.069, 21.41], [0.924, 1.568, 22.998], [6.028, 7.174, 18.612], [4.438, 6.822, 22.998], [2.561, 4.054, 19.866], [9.684, 8.117, 23.376], [8.819, 1.02, 16.221], [2.684, 5.68, 23.422], [2.672, 2.866, 23.365], [6.183, 9.481, 21.894], [1.14, 8.202, 19.179], [9.68, 0.422, 23.423], [4.433, 0.096, 21.604], [6.188, 8.118, 23.373], [7.679, 1.925, 19.355], [4.593, 0.858, 14.604], [6.183, 4.231, 21.906], [4.078, 9.423, 14.981], [2.652, 5.686, 17.019], [8.304, 6.283, 18.909], [6.477, 5.31, 18.157], [6.175, 0.421, 23.421], [2.925, 1.688, 19.068], [4.185, 9.557, 17.75], [7.927, 1.568, 23.005], [9.092, 6.156, 14.78], [9.679, 9.481, 21.896], [3.25, 2.19, 14.134], [9.686, 5.674, 23.427], [4.437, 2.817, 21.417], [9.701, 1.603, 19.237], [4.435, 5.344, 21.614], [1.903, 2.671, 15.812], [0.611, 6.451, 18.309], [4.55, 4.759, 18.008], [6.281, 3.97, 19.797], [9.671, 2.865, 23.381], [7.925, 2.814, 21.42], [2.681, 9.485, 21.89], [6.05, 1.671, 15.65], [0.93, 5.342, 21.613], [4.323, 3.296, 19.373], [9.178, 9.417, 14.483], [1.02, 2.725, 19.053], [9.968, 4.151, 19.639], [1.574, 3.918, 17.517], [7.482, 3.049, 17.699], [4.408, 8.243, 19.277], [7.151, 5.65, 16.322], [0.927, 8.067, 21.413], [7.936, 6.821, 23.005], [7.797, 8.459, 19.13], [7.937, 8.066, 21.415], [1.997, 7.815, 13.256], [6.508, 8.149, 14.994], [2.936, 7.06, 18.626], [9.454, 1.311, 12.995], [1.609, 10.19, 14.521], [0.786, 3.702, 14.485], [9.514, 4.639, 16.903], [9.758, 9.085, 19.663], [7.621, 2.243, 16.082], [1.363, 6.254, 15.53], [5.445, 4.078, 11.398], [8.102, 3.544, 14.991], [4.817, 7.843, 14.898], [3.385, 1.123, 16.457], [5.534, 3.828, 13.014], [1.036, 5.378, 14.07], [3.861, 4.035, 13.988], [4.049, 0.746, 18.058], [3.259, 4.17, 15.78], [2.431, 9.673, 16.202], [10.677, 9.531, 12.402], [9.754, 5.41, 18.446]]}, "run_times": ["melt and quench of 2 cells with the learned potential PET-MAD, 64 runs (166 atoms): 1,960 to 6,501 s each on 4 vCPUs (AMD EPYC, Intel Xeon).", "r²SCAN relaxation, 128 runs (166 atoms): 92 to 930 s each on 16 vCPUs (AMD EPYC, Intel Xeon).", "HSE06 single point, 4 runs (166 atoms): 463 to 975 s each on 16 vCPUs (AMD EPYC, Intel Xeon)."]}